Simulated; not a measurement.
{"formula": "Ni2As2O7", "space_group": "P1", "property": "magnetic ground state among collinear orders", "method": {"name": "r²SCAN+U (U = 2.4 eV on Ni)", "program": "dft", "known_error": "On oxides and halides with a U in our tests, it told rightly whether a magnet has a net moment or is an antiferromagnet in 158 of 184, missed measured ordered moments by 0.3 μB on average, and gave an order to 10 of 11 that really have none. Its competing phases and elements may have used one too. Put on one zero, their energies agreed within 0.13 meV per atom in nine of ten, but about one magnetic run in fifty ended in another state."}, "notes": ["The moments are spins alone, and a site's is that within a sphere whose radius is about 0.4 of its atom's shortest bond.", "A label such as Ni1 counts that element's sites, in the structure's order.", "In our tests on oxides of divalent Mn or Ni, the gap in r²SCAN with a U was mostly too narrow, by up to 1.8 eV."], "caution": "Some of these results are doubtful; see the notes after them.", "structure": {"cell": {"a": 5.294, "b": 7.582, "c": 10.19, "alpha": 72.62, "beta": 75.91, "gamma": 84.98}, "sites": [["Ni", "1a", 0, 0, 0], ["Ni", "1a", 0.1284, 0.6005, 0.2111], ["Ni", "1a", 0.279, 0.7129, 0.6582], ["Ni", "1a", 0.4384, 0.3354, 0.8722], ["Ni", "1a", 0.6323, 0.3612, 0.3342], ["Ni", "1a", 0.7847, 0.9499, 0.5443], ["As", "1a", 0.1902, 0.1659, 0.2259], ["As", "1a", 0.2452, 0.1407, 0.6584], ["As", "1a", 0.548, 0.7819, 0.9005], ["As", "1a", 0.5685, 0.7994, 0.3106], ["As", "1a", 0.8567, 0.5075, 0.5628], ["As", "1a", 0.8785, 0.4155, 0.9872], ["O", "1a", 0.0022, 0.6994, 0.5557], ["O", "1a", 0.0336, 0.3303, 0.6489], ["O", "1a", 0.0837, 0.9769, 0.6336], ["O", "1a", 0.1285, 0.513, 0.8534], ["O", "1a", 0.1627, 0.2074, 0.0559], ["O", "1a", 0.2702, 0.7853, 0.0219], ["O", "1a", 0.2879, 0.122, 0.821], ["O", "1a", 0.3479, 0.3384, 0.2384], ["O", "1a", 0.3862, 0.975, 0.2235], ["O", "1a", 0.4152, 0.6116, 0.3169], ["O", "1a", 0.5206, 0.8333, 0.7307], ["O", "1a", 0.5251, 0.188, 0.5349], ["O", "1a", 0.5418, 0.8256, 0.471], ["O", "1a", 0.5541, 0.4804, 0.6655], ["O", "1a", 0.6, 0.5413, 0.9341], ["O", "1a", 0.7487, 0.2241, 0.9739], ["O", "1a", 0.8064, 0.8709, 0.9142], ["O", "1a", 0.8681, 0.4713, 0.1384], ["O", "1a", 0.8698, 0.8316, 0.2074], ["O", "1a", 0.8774, 0.4878, 0.4006], ["O", "1a", 0.9045, 0.121, 0.342]], "relaxed_in": "r²SCAN+U (U = 2.4 eV on Ni)", "starting_structure": "a measured one from the Crystallography Open Database"}, "values": {"magnetic_order": "antiferromagnetic", "kind_of_order_is_decided_in_this_method": true, "net_moment_μB_per_formula_unit": 0.0, "site_moments_μB": {"Ni1": [1.71, -1.71], "Ni2": [1.72, -1.72], "Ni3": [1.72, -1.72], "Ni4": [1.72, -1.72], "Ni5": [1.72, -1.72], "Ni6": [1.73, -1.73]}, "list_of_orders": [{"order": "the ground state's order (spins opposed in all of the Ni2–Ni5 pairs at 3.10 Å, all of the Ni3–Ni4 pairs at 3.23 Å, all of the Ni1–Ni4 pairs at 3.34 Å, all at 3.95 Å and all of the Ni2–Ni4 pairs at 4.41 Å)", "energy_meV_per_magnetic_atom": -9.3}, {"order": "spins opposed in all of the Ni2–Ni5 pairs at 3.10 Å, none of the Ni3–Ni4 pairs at 3.23 Å, all of the Ni1–Ni4 pairs at 3.34 Å, all at 3.95 Å and none of the Ni2–Ni4 pairs at 4.41 Å", "energy_meV_per_magnetic_atom": -8.6}, {"order": "spins opposed in all of the Ni2–Ni5 pairs at 3.10 Å, all of the Ni3–Ni4 pairs at 3.23 Å, all of the Ni1–Ni4 pairs at 3.34 Å, all at 3.95 Å and none of the Ni2–Ni4 pairs at 4.41 Å", "energy_meV_per_magnetic_atom": -7.8}, {"order": "parallel spins", "energy_meV_per_magnetic_atom": 0}]}, "ground_state": {"method": "r²SCAN+U", "program": "dft", "energy_above_hull_meV_per_atom": 25}, "notes_on_the_results": {"notes": ["By their coarse meshes of k-points, the list's energies can be several meV off.", "Spins are opposed in all of the Ni2–Ni5 pairs at 3.10 Å and in all of the Ni3–Ni6 pairs at 3.13 Å. The pairs that O bridges at over 140° are Ni–O–Ni at 3.95 Å (141°), all opposed.", "This is the lowest state found from 47 collinear starts. The list's distances and energies, per Ni, are from rougher runs with fewer k-points, on the structure relaxed from parallel spins. With the full k-points, and relaxed only where that promised a gain, this state lies 9.2 meV per Ni below parallel spins. Relaxing this order promised next to no gain, so its structure is the one to which the parallel start relaxed. The list leaves out further states, from −7.7 up."]}}